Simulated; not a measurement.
{"film": "amorphous InGaZnO₄ (cooled at 3 K/ps)", "defect": "one added H", "method": "Plane-wave PAW DFT in VASP 6.6.1, with the potentials In_d, Ga_d_GW, Zn, O and H, at 450 eV, in a periodic amorphous cell of about 72 metal atoms, made self-consistent at the one k-point (¼, ¼, ¼). Each run begins with a rough one in PBEsol, which in a charged cell gives a BRMIX warning, as it starts from neutral atoms. Every run is a single point at a structure that r²SCAN relaxed in our DFT code, in a cell that a learned potential had quenched. A defect's structure is a minimum from a search about one site. It needn't be the lowest there, nor its charge the stable one. The cell has one defect for about 100 O, and a uniform background cancels any charge. Its O are matched to the perfect film's by the least movement, which also names any vacant site, and a distance from the defect is from the nearest of that site and its H. r²SCAN and LAK are meta-GGAs, and HSE06 is a screened hybrid. A quadrupole coupling, as NMR sees it, is C_Q = eQV_zz/h, where V_zz is the largest principal value in size of the electric field gradient at the nucleus, with the atoms at rest and no spin. η is that tensor's asymmetry, from 0 to 1, and near 1 the sign of C_Q means little. Q is 2.85783 for ²H, −25.58 for ¹⁷O, 772 for ¹¹⁵In, 107 for ⁷¹Ga and 122 for ⁶⁷Zn, in mb (Pyykkö, Mol. Phys. 116, 1328, 2018), the last good to 8%. The cores are frozen, so their polarisation is left out. The atoms described are any H, any hydroxyl's O, the nearest metal to any H on metal and, where electrons are trapped, the nearby metal or pair of metals whose spheres gain most s electrons in r²SCAN. Beside an H, those must also match the metals that hold the electrons in our DFT code. If that leaves no O or no metal, the most changed one is added, which is that within 4 Å whose 1s level the defect moves most, up or down. In, Ga and Zn count as bonded to O within 2.65, 2.35 and 2.5 Å, and to H within 2.45, 2.2 and 2.25, and H to O within 1.3.", "film's_making": "The film is modelled by 8 cubic, periodic and stoichiometric cells of 168 atoms, with no surface and no hydrogen of their own. A learned potential cooled each from a melt, at 3 K/ps from 1,900 to 700 K, at no pressure. r²SCAN relaxed the cells to zero pressure, though a cube keeps a shear stress of about 1 GPa, and aged them: it put a vacancy (neutral, and +2) or a proton at each O, or a hydride beside each metal atom, relaxed, undid that and relaxed again, and kept any form that was over 0.04 eV lower with no O–O or metal–metal bond. A wider search can still find lower ones. A sputtered or ALD film isn't made so, and its structure may differ.", "known_errors": "Against PySCF's r²SCAN with all electrons in 11 small molecules, the gradients at In, Ga and Zn were on average 10 to 12% too small with the usual potentials, and 2 to 4% with semicore ones, which free the next s and p shells. With either they were about 4% too small at O, and 3% too large at H. In four cells of amorphous InGaZnO₄, semicore potentials raised In's by 10%, Ga's by 9% and Zn's by 4%. No value here is corrected for that. In five defects' cells with the usual potentials, a cutoff of 600 eV or four k-points moved an element's in r²SCAN by under 1% on average. No larger cell was tried, and no second code has repeated a film.", "lab_check": "Against seven measured couplings of Zn, Ga and O in crystalline oxides and hydroxides, r²SCAN's median miss was 20%, which misses our bar of 15%, LAK's 20% and HSE06's 18%. r²SCAN's were 20 to 26% too small at three Ga, 43% at the one Zn, and up to 17% too large at three O. With semicore potentials, which we tried afterwards, its median miss was 18%. We found none at In or H, or in a film.", "series": "Quadrupole couplings: added H atoms in amorphous InGaZnO₄ (cooled at 3 K/ps)", "cell": {"name": "cell 5, site 127", "atoms_with_no_defect": "In24 Ga24 Zn24 O96", "side_Å": 12.88, "film's_density_g/cm³": 5.88}, "charge": "−1", "hydrogen_is": "H on metal", "atoms_within_4_Å_of_the_defect_or_described_below,_by_their_numbers_in_this_cell,_xyz_in_Å": "H 168: 0.00 0.00 0.00; Zn 50: -0.46 0.10 -1.55; Zn 52: 0.49 1.54 0.48; O 110: -1.64 1.77 0.40; O 123: 1.18 -0.90 -1.94; O 158: -1.87 -1.74 0.57; O 122: 0.88 -1.17 2.18; O 127: 2.41 1.10 0.29; Ga 25: -0.34 -2.33 1.34; In 0: -2.56 0.06 1.27; O 136: -2.33 -0.25 -1.93; O 103: 0.53 1.93 2.38; In 17: 2.71 -0.24 1.81; Zn 58: -1.39 2.69 -1.37; O 89: 0.41 3.24 -0.89; O 125: -0.54 1.61 -2.96; O 92: 0.43 -3.44 0.13; In 8: 3.19 0.18 -1.36; In 13: 1.93 -2.75 -1.03; Zn 67: -2.74 -2.06 -1.21; O 134: 3.31 -1.59 0.16", "about_this_form": ["This form came from a search for H on metal, which usually isn't the lowest at this charge: in r²SCAN a hydroxyl beside a metal–metal bond is often lower."], "nuclei": [{"nucleus": "²H of atom 168", "is": "an H on metal", "neighbours_(and_how_many_O_each_metal_has)": "Zn at 1.62 Å (3 O), Zn at 1.69 Å (4 O); nearest O at 2.44 and 2.44 Å", "C_Q_MHz": {"r²SCAN": 0.048, "LAK": 0.049, "HSE06": 0.05}, "η": {"r²SCAN": 0.86, "LAK": 0.87, "HSE06": 0.88}}, {"nucleus": "¹⁷O of atom 110", "is": "the most changed O within 4 Å", "neighbours_(and_how_many_O_each_metal_has)": "Zn at 1.94 Å (5 O), Zn at 2.01 Å (4 O), In at 2.13 Å (5 O), Zn at 2.14 Å (4 O)", "from_the_defect_Å": 2.44, "in_the_perfect_film": "Zn at 1.96 Å (4 O), Zn at 2.08 Å (4 O), Zn at 2.09 Å (4 O), In at 2.21 Å (5 O), Zn at 2.40 Å (5 O)", "moved_from_there_Å": 0.62, "in_the_perfect_film_in_r²SCAN": {"C_Q_MHz": -2.1, "η": 0.78}, "C_Q_MHz": {"r²SCAN": -3.02, "LAK": -2.88, "HSE06": -3.2}, "η": {"r²SCAN": 0.89, "LAK": 0.93, "HSE06": 0.92}}, {"nucleus": "⁶⁷Zn of atom 50", "is": "the nearest metal to an H on metal", "neighbours": "O at 1.94, 1.96 and 2.07 Å; H at 1.62 Å; nearest metal Zn at 2.67 Å", "from_the_defect_Å": 1.62, "in_the_perfect_film": "O at 1.91, 1.94, 2.09 and 2.10 Å; nearest metal Zn at 2.83 Å", "moved_from_there_Å": 0.6, "in_the_perfect_film_in_r²SCAN": {"C_Q_MHz": -24.4, "η": 0.53}, "C_Q_MHz": {"r²SCAN": 26.6, "LAK": 27.3, "HSE06": 27.3}, "η": {"r²SCAN": 0.82, "LAK": 0.81, "HSE06": 0.84}}], "other_atoms_within_4_Å": {"columns": "the atom (and its neighbours), its distance from the defect in Å, C_Q in MHz in the perfect film in r²SCAN, the same here in r²SCAN, LAK and HSE06, and η here in r²SCAN", "rows": ["Zn 52 (4 O and 1 H, was 4 O) 1.69 28.8 19.6 19.9 20.1 0.33", "O 123 (In2GaZn) 2.44 3.11 2.64 -2.50 2.79 0.95", "O 158 (InGaZn, was InGaZn2) 2.62 2.45 5.35 5.03 5.54 0.37", "O 122 (InGa2) 2.63 5.24 5.69 5.34 5.90 0.53", "O 127 (In2Zn) 2.66 4.56 4.74 4.39 4.91 0.21", "Ga 25 (4 O) 2.71 17.5 19.5 19.6 20.2 0.38", "In 0 (5 O) 2.86 276 305 301 322 0.76", "O 136 (Zn4) 3.04 -1.68 1.15 1.13 1.16 0.68", "O 103 (InGaZn) 3.11 4.60 4.51 4.24 4.68 0.39", "In 17 (5 O) 3.27 -224 -236 -234 -252 0.74", "Zn 58 (4 O) 3.32 -27.3 -30.9 -31.0 -32.4 0.84", "O 89 (GaZn3) 3.39 -3.46 -2.59 -2.33 -2.78 0.38", "O 125 (InZn3) 3.41 -2.26 -3.21 -3.04 -3.40 0.50", "O 92 (InGaZn) 3.46 5.47 5.45 5.05 5.67 0.28", "In 8 (6 O) 3.47 -288 -278 -278 -294 0.27", "In 13 (5 O) 3.51 -72 -66 -66 -70 0.54", "Zn 67 (4 O, was 5 O) 3.63 27.2 21.4 21.8 21.5 0.13", "O 134 (In4) 3.68 2.99 2.92 2.66 3.10 0.30"]}, "run_times": ["r²SCAN ground state, with core levels and field gradients, in VASP, 2 runs (168 to 169 atoms): 745 to 863 s each on 16 vCPUs (AMD EPYC).", "LAK ground state, with core levels and field gradients, in VASP (169 atoms): 1,596 s on 16 vCPUs (Intel Xeon).", "HSE06 ground state, with core levels and field gradients, in VASP (169 atoms): 3,813 s on 16 vCPUs (AMD EPYC)."]}